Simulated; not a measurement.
{"material": "amorphous Ti₄₂Te₅₈ oxide", "family": "optical oxide films and glasses", "design": {"base": "Te", "second": "Ti", "second_percent": 42, "third": null, "third_percent": 0, "fourth": null, "fourth_percent": 0}, "nominal_atomic_percent": {"O": 66.67, "Te": 19.33, "Ti": 14.0}, "method": "One cell of this glass, which learned potentials quenched from the melt and DFT then relaxed. One cell's values scatter about the glass's. Springs kept the hot anions from pairing. So fast a quench leaves more disorder than a real glass has, and the composition may really crystallise or unmix. VASP then calculated the cells in r²SCAN+rVV10 at one k-point, without spin. A learned potential proposes how the ions follow a strain or a field, and directions in which it slides are pinned. That can leave one cell's modulus a fifth too high. The moduli are Voigt's averages, an upper bound. Neighbours are counted within 1.32 times the cation's usual distance to its three nearest anions, and their means are over the cations. The mean bond length averages each kind of bond's median. The formation energy is from the elements' crystals and molecules, with no correction. The electrons' responses are plain r²SCAN's. The spectrum is of independent electrons on a finer mesh, with the empty bands raised by HSE06's shift. Tauc's line is fitted where α is 30,000 to 200,000 per cm, and no gap is given where it ends well below the cells' lowest transitions. The index is at 633 nm, from ε∞ in a finite field, with that spectrum's dispersion.", "check_against_measurements": {"summary": "Against measurements on dense films and bulk glasses of oxides and oxynitrides, this method's mean error, and its root-mean-square error in a change, were: density 1% low and 5% (45 cases); Young's modulus 18% low and 21% (29 cases); index 1% high and 3% (34 cases); dielectric constant κ 3% low and 37% (76 cases); Tauc gap 13% low and 23% (31 cases, and 1 with no value). Over amorphous materials of all sorts, they were 1% high and 2% for 50 bond lengths, and 1% high and 13% for 53 coordination numbers. No formation energy or thermal conductivity was compared.", "properties": {"density": {"bar": "met", "least_change_taken_as_resolved": "12%"}, "Young's modulus": {"bar": "missed, with an error in a change of 21% (23% among films), against a bar of 11% and 64% for predicting no change", "least_change_taken_as_resolved": "26%"}, "refractive index": {"bar": "missed, with an error in a change of 4.1% among films, against a bar of 3.5% and 19% for predicting no change", "least_change_taken_as_resolved": "7%"}, "dielectric constant κ": {"bar": "missed, with an error in a change of 37% (45% among films), against a bar of 15% and 90% for predicting no change", "least_change_taken_as_resolved": "57%"}, "Tauc gap": {"bar": "missed, with an error in a change of 23%, against a bar of 9% and 39% for predicting no change", "least_change_taken_as_resolved": "26%"}, "mean bond length": {"bar": "missed, with an error in a change of 2.7% among films, against a bar of 2% and 22% for predicting no change", "least_change_taken_as_resolved": "4%"}, "mean coordination number": {"bar": "missed, with an error in a change of 13% (15% among films), against a bar of 10% and 69% for predicting no change", "least_change_taken_as_resolved": "17%"}}}, "atoms_in_the_cell": {"O": 66, "Te": 19, "Ti": 14}, "density_g_per_cm3": 4.897, "youngs_modulus_gpa": 60.646, "mean_coordination": 4.515, "mean_bond_length_angstrom": 1.946, "formation_energy_ev_per_atom": -2.014, "static_dielectric_constant": 25.685, "refractive_index": 2.275, "tauc_gap_ev": 3.476, "bulk_modulus_gpa": 43.512, "shear_modulus_gpa": 23.92, "electronic_dielectric_constant": 4.851, "hse06_gap_between_levels_at_gamma_ev": 3.632, "failures": [], "structure_from_the_learned_potential": {"cubic_cell_side_angstrom": 11.117, "positions_angstrom": {"O": [[4.248, 6.495, 8.191], [10.876, 4.836, 2.829], [4.292, 2.877, 11.091], [6.858, 10.608, 2.614], [9.829, 2.509, 6.55], [1.239, 6.578, 1.398], [1.413, 6.626, 9.628], [0.522, 10.753, 6.628], [3.929, 5.142, 5.739], [5.374, 0.37, 0.494], [5.55, 6.51, 4.172], [9.505, 8.101, 1.256], [2.637, 8.725, 8.219], [3.219, 9.584, 5.589], [0.694, 9.753, 1.537], [5.187, 0.437, 6.564], [3.472, 0.879, 8.818], [2.345, 3.711, 8.344], [3.744, 4.734, 2.933], [4.462, 2.677, 4.482], [8.836, 8.771, 8.147], [0.38, 1.632, 1.151], [8.886, 1.343, 3.238], [8.524, 5.801, 1.921], [10.243, 7.225, 3.668], [0.571, 7.544, 5.807], [6.769, 1.466, 4.52], [6.984, 9.125, 0.247], [0.268, 3.801, 9.984], [0.742, 1.86, 7.961], [10.184, 6.432, 8.473], [3.652, 9.636, 2.003], [4.347, 2.962, 7.232], [3.096, 2.041, 2.14], [8.672, 3.798, 4.487], [4.561, 7.131, 1.515], [2.919, 7.237, 3.377], [5.409, 8.949, 7.59], [7.088, 7.88, 2.64], [1.854, 4.17, 1.005], [6.251, 5.145, 0.464], [8.451, 4.673, 7.65], [1.776, 0.555, 3.707], [0.51, 9.63, 4.241], [9.345, 10.765, 1.003], [2.62, 1.226, 5.863], [10.869, 4.887, 5.525], [7.163, 2.09, 7.146], [3.503, 5.628, 11.019], [6.789, 9.819, 5.21], [9.052, 9.679, 3.487], [1.889, 5.783, 7.025], [6.579, 4.521, 3.136], [6.536, 10.875, 9.31], [8.523, 3.276, 1.525], [7.473, 6.531, 9.447], [5.167, 4.504, 9.09], [9.073, 0.05, 5.801], [0.002, 9.078, 9.786], [2.589, 0.061, 0.029], [6.188, 2.198, 2.045], [10.342, 5.746, 0.181], [1.614, 3.466, 4.436], [6.383, 3.969, 5.688], [9.623, 0.229, 8.711], [7.192, 2.936, 10.367]], "Te": [[10.757, 0.209, 2.175], [10.179, 8.666, 4.878], [0.373, 3.741, 8.117], [3.787, 8.153, 6.857], [0.636, 7.789, 8.381], [5.455, 2.574, 9.675], [8.384, 6.646, 7.844], [5.175, 6.143, 10.248], [6.614, 10.408, 7.014], [10.649, 3.516, 4.114], [5.312, 0.602, 2.426], [4.587, 8.116, 3.154], [2.301, 9.468, 0.618], [5.517, 9.929, 10.513], [2.258, 2.29, 0.462], [7.491, 6.219, 3.544], [8.063, 4.51, 0.144], [1.382, 5.94, 5.183], [9.291, 9.775, 9.705]], "Ti": [[1.788, 10.676, 5.273], [4.962, 4.571, 4.279], [2.698, 2.118, 4.049], [2.785, 1.831, 7.651], [10.273, 0.753, 7.055], [7.973, 0.013, 4.3], [8.127, 3.435, 6.4], [8.21, 9.203, 1.749], [7.666, 2.734, 3.048], [3.704, 4.853, 7.497], [10.379, 6.526, 1.882], [5.635, 2.2, 6.017], [3.025, 5.897, 1.771], [0.917, 5.385, 10.949]]}}, "structure_relaxed_by_dft": {"cubic_cell_side_angstrom": 11.207, "positions_angstrom": {"O": [[4.282, 6.518, 8.228], [10.935, 4.858, 2.848], [4.303, 2.871, 11.198], [6.929, 10.693, 2.665], [9.907, 2.557, 6.602], [1.256, 6.592, 1.412], [1.386, 6.645, 9.694], [0.514, 10.913, 6.615], [4.028, 5.191, 5.751], [5.464, 0.344, 0.552], [5.606, 6.548, 4.14], [9.599, 8.149, 1.283], [2.624, 8.744, 8.278], [3.21, 9.666, 5.679], [0.715, 9.895, 1.549], [5.253, 0.472, 6.662], [3.485, 0.966, 8.903], [2.38, 3.752, 8.375], [3.797, 4.774, 2.927], [4.506, 2.716, 4.52], [8.891, 8.847, 8.255], [0.373, 1.661, 1.231], [8.919, 1.35, 3.278], [8.572, 5.847, 1.936], [10.372, 7.291, 3.662], [0.58, 7.548, 5.817], [6.8, 1.454, 4.554], [7.132, 9.261, 0.244], [0.337, 3.833, 10.042], [0.767, 1.916, 7.974], [10.228, 6.506, 8.567], [3.635, 9.705, 2.081], [4.379, 2.997, 7.25], [3.107, 2.066, 2.182], [8.754, 3.803, 4.51], [4.578, 7.221, 1.531], [2.943, 7.262, 3.397], [5.379, 9.047, 7.62], [7.153, 7.941, 2.631], [1.881, 4.188, 1.007], [6.266, 5.215, 0.463], [8.488, 4.741, 7.67], [1.756, 0.592, 3.758], [0.545, 9.678, 4.278], [9.437, 10.833, 1.098], [2.698, 1.22, 5.892], [10.961, 4.918, 5.528], [7.241, 2.128, 7.174], [3.536, 5.698, 11.107], [6.826, 9.942, 5.28], [9.118, 9.727, 3.557], [1.936, 5.764, 7.001], [6.647, 4.572, 3.162], [6.518, 10.969, 9.4], [8.53, 3.311, 1.553], [7.505, 6.558, 9.5], [5.163, 4.516, 9.183], [9.132, 0.085, 5.849], [0.017, 9.129, 9.817], [2.69, 0.067, 0.082], [6.214, 2.205, 2.114], [10.441, 5.764, 0.201], [1.635, 3.474, 4.473], [6.451, 3.976, 5.694], [9.755, 0.213, 8.735], [7.178, 2.994, 10.498]], "Te": [[10.855, 0.224, 2.228], [10.313, 8.703, 4.889], [0.431, 3.785, 8.187], [3.774, 8.214, 6.907], [0.625, 7.819, 8.46], [5.461, 2.6, 9.779], [8.44, 6.696, 7.923], [5.195, 6.176, 10.298], [6.619, 10.476, 7.094], [10.726, 3.55, 4.137], [5.391, 0.585, 2.473], [4.589, 8.16, 3.182], [2.331, 9.578, 0.663], [5.61, 9.999, 10.657], [2.287, 2.299, 0.506], [7.53, 6.293, 3.549], [8.064, 4.545, 0.188], [1.384, 5.959, 5.186], [9.409, 9.87, 9.75]], "Ti": [[1.804, 10.782, 5.306], [5.016, 4.58, 4.272], [2.729, 2.136, 4.091], [2.818, 1.868, 7.681], [10.342, 0.8, 7.079], [8.026, 11.192, 4.363], [8.2, 3.476, 6.432], [8.313, 9.278, 1.787], [7.718, 2.737, 3.096], [3.745, 4.891, 7.497], [10.442, 6.565, 1.885], [5.702, 2.222, 6.056], [3.064, 5.936, 1.771], [0.928, 5.41, 11.055]]}}, "run_times": ["melt and quench on the learned potential PET-MAD-S 1.6, 6 runs (99 to 102 atoms): 5,686 to 9,492 s each on 4 vCPUs (AMD EPYC, Intel Xeon).", "r²SCAN+rVV10 relaxation in VASP, 6 runs (99 to 102 atoms): 462 to 3,851 s each on 16 vCPUs (AMD EPYC, Intel Xeon).", "r²SCAN response to a field in VASP, 4 runs (99 to 102 atoms): 1,047 to 1,799 s each on 16 vCPUs (Intel Xeon).", "r²SCAN+rVV10 force constants in VASP, 4 runs (99 to 102 atoms): 490 to 697 s each on 16 vCPUs (Intel Xeon).", "r²SCAN+rVV10 elastic constants in VASP, 6 runs (99 to 102 atoms): 785 to 1,733 s each on 16 vCPUs (Intel Xeon).", "HSE06 levels in VASP, 4 runs (99 to 102 atoms): 238 to 329 s each on 16 vCPUs (AMD EPYC, Intel Xeon).", "r²SCAN optical spectrum in VASP, 4 runs (99 to 102 atoms): 527 to 937 s each on 16 vCPUs (AMD EPYC, Intel Xeon)."]}